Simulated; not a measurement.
{"material": "amorphous P₀.₉Ta₀.₁O₂.₅ on GaN", "family": "amorphous insulators on GaN and silicon carbide", "design": {"channel": "GaN", "host": "P", "guest": "Ta", "share": 0.1, "nitrogen": 0}, "what": "band alignment of amorphous P₀.₉Ta₀.₁O₂.₅ on GaN(0001)", "method": "The line-up is the mean of 10 stacks in r²SCAN, and the insulator's edges are the median of 6 vibrating cells in dielectric-dependent PBE0. All were quenched with the learned potential PET-MAD. The channel's edges are HSE06's, with spin–orbit coupling. The code is our DFT code, but for the channel's lattice and spin–orbit shift and the permittivity, which are VASP's. The interfaces are abrupt, with no interlayer. A stack has a gap if r²SCAN gives it over 0.3 eV at its one k-point. The others are averaged in, and the barriers are unsound if they are the majority. The optical permittivity is from r²SCAN in VASP.", "check_against_measurements": {"summary": "Barriers for holes were compared with 18 photoemission values from three groups, mostly of simple oxides on GaN. A change of insulator within one group's values was 0.63 eV off, against 1.03 eV for predicting no change, but among the metal oxides alone it was hardly better than predicting no change. Barriers for electrons failed the same check (1.6 eV off, no better than no change), and oxynitrides, the interface's own dipole and the other properties are unchecked.", "properties": {"barrier for holes": {"bar": "missed, with an error in a change of 0.63 eV, where 0.5 was allowed and predicting no change gives 1.03", "least_change_taken_as_resolved": "0.65 eV"}}, "failed": {"barrier for electrons": "an error in a change of 1.63 eV, against a bar of 0.50 and 1.60 for predicting no change"}}, "known_limit": "Against 12 measured cases on GaN and SiC, ten of this method's conduction edges were within about 0.8 eV, as often high as low. MgO's was about 3 eV too low, and that of an oxide of Al and Ti 1.5 eV too high. So a change in the barrier for electrons between insulators was no better than predicting none.", "caveats": ["By our own rule, a cell is partly crystallised if its cations' strongest Bragg peak is over half a perfect crystal's. Glassy ones have 0.15 to 0.4 of it, and some lie between.", "The hybrid's gaps of these glasses can miss those of real films by about 2 eV either way. Silica's is 9.9 eV against a measured 8.9 (Afanas'ev and Stesmans, 2000), and MgO's barriers on GaN are 2.3 eV for holes and 0.1 for electrons, against a measured 1.2 and 2.8 (Supardan and colleagues, 2019)."], "percent_of_stacks_with_a_gap": 20.0, "channel_gap_ev": 3.154, "values": {"electron_barrier_ev": null, "hole_barrier_ev": null, "insulator_gap_ev": 8.407, "density_g_cm3": 2.256, "optical_permittivity": 2.08}, "standard_errors_of_sampling": {"electron_barrier_ev": 0.282, "hole_barrier_ev": 0.32, "insulator_gap_ev": 0.279, "density_g_cm3": 0.045, "optical_permittivity": 0.022}, "partly_crystallised_but_counted_with_the_rest": {"stacks": "0 of 10", "cells_of_the_glass": "0 of 6"}, "definitions": "The barrier for holes is the channel's valence edge less the insulator's, and that for electrons is the insulator's conduction edge less the channel's. By our own rule, the glass's valence edge passes over one filled level for every 20 anions, which in oxides usually puts it 0.2 to 0.7 eV under the highest, and with nitrogen can put it further. Its conduction edge passes over up to as many empty levels that are spread over fewer than ten atoms.", "notes_on_the_results": {"why_null": "Most of this design's stacks have no gap, so charge can cross their interfaces and pin the line-up. The mean barriers are left null, as are those of each stack with no gap."}, "run_times": ["r²SCAN and HSE06 on the channel's crystal in our DFT code (4 atoms): 11 s on 16 vCPUs (Intel Xeon).", "melt, quench and vibrations of the glass with PET-MAD, 6 runs (105 atoms): 2,203 to 3,036 s each on 4 vCPUs (AMD EPYC).", "r²SCAN relaxation of the glass in our DFT code, 6 runs (105 atoms): 554 to 1,867 s each on 16 vCPUs (AMD EPYC, Intel Xeon).", "levels of the glass in our DFT code, once with HSE06 and twice with dielectric-dependent PBE0, 6 runs (105 atoms): 266 to 428 s each on 16 vCPUs (AMD EPYC).", "melt and quench of the insulator on the channel with PET-MAD, 10 runs (289 atoms): 848 to 1,522 s each on 16 vCPUs (AMD EPYC, Intel Xeon).", "r²SCAN relaxation of the stack in our DFT code, 10 runs (379 atoms): 625 to 2,402 s each on 16 vCPUs (AMD EPYC, Intel Xeon)."]}